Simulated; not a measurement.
{"formula": "BaTa2F12", "space_group": "P1", "property": "orbital make-up of the electronic states", "method": {"name": "r²SCAN, with Löwdin's projections of the states", "program": "our DFT code", "known_error": "In our tests on 61 crystals, our DFT code and VASP agreed within 0.05 eV on a centre and 1 point on a share nine times in ten, but another choice of orbitals often changes a share by 10 to 60% of itself, and typically moves a centre by 0.1 eV, or by 0.3 for an early metal's d and 0.7 for a metal's p."}, "notes": ["Our DFT code projects the states on free atoms' orbitals, made orthogonal by Löwdin's method, and our own script averages over energy, so counts and shares are approximate.", "A shell's centre is the mean energy of the middle 80% of its filled states, over all its element's atoms, and its marks are the means around their 10% and 90% points. Its count includes its share of the bonds, so a formally empty shell has one too.", "What a shell has below the lowest energy that is counted, as in the 2s bands of N, O and F, is left out, so its count can be short.", "Energies are from the valence-band top, and states are counted down to −12 eV, or −17 for Ba 5p. A shell may have gaps between its marks, so its centre is a mean and needn't be a level. Weight in a distant band can pull a mark far out, and the centre too.", "The shares of the highest filled and the lowest empty state are means over any states that are degenerate with them. Those within 0.3 eV can differ, since a flatter band nearby can outweigh that state.", "The rest of the states lies in shells that aren't named, such as most elements' outer s, or in no orbital, as between the atoms. Most metals' empty p shells aren't projected on, so their neighbours' counts and shares take in part of that weight.", "The empty d shell of Ba is projected on for the shares, and not for the counts.", "The d shell of Ba is wide enough to take in part of the neighbours' states, so its weight in the filled states can be too high.", "These states are calculated without spin–orbit coupling, which would split Ba 5p and Ta 5d.", "The remaining notes are on the crystal's structure and ground state.", "The gap of a halide in r²SCAN is typically 25 to 35% too narrow, by our tests.", "With spin–orbit coupling a gap in r²SCAN is usually too narrow, so it needn't be nearer the real one than the gap without."], "caution": "The crystal's structure or ground state is in some doubt; see the notes after the results.", "values": {"filled_shells": {"Ba 5p": {"electrons_per_atom": 6.0, "centre_eV": -8.3, "lower_mark_eV": -8.4, "upper_mark_eV": -7.2}, "Ta 5d": {"electrons_per_atom": 2.0, "centre_eV": -3.15, "lower_mark_eV": -4.0, "upper_mark_eV": -2.4}, "F 2p": {"electrons_per_atom": 5.5, "centre_eV": -1.62, "lower_mark_eV": -3.4, "upper_mark_eV": -0.4}}, "shares_within_0.3_eV_of_the_valence_band_top_percent": {"F 2p": 99, "the rest": 1}, "shares_within_0.3_eV_of_the_conduction_band_bottom_percent": {"Ta 5d": 75, "F 2p": 20, "Ba 5d": 1, "the rest": 4}, "shares_of_the_highest_filled_state_percent": {"F 2p": 99, "the rest": 1}, "shares_of_the_lowest_empty_state_percent": {"Ta 5d": 74, "F 2p": 19, "Ba 5d": 1, "the rest": 5}}, "structure": {"cell": {"a": 5.709, "b": 5.693, "c": 8.737, "alpha": 79, "beta": 85.67, "gamma": 62.99}, "sites": [["Ba", "1a", 0, 0, 0], ["Ta", "1a", 0.36, 0.2672, 0.2193], ["Ta", "1a", 0.3335, 0.4611, 0.6353], ["F", "1a", 0.0033, 0.7026, 0.552], ["F", "1a", 0.1276, 0.1259, 0.3004], ["F", "1a", 0.2295, 0.622, 0.2594], ["F", "1a", 0.1741, 0.2533, 0.7581], ["F", "1a", 0.4461, 1.0127, 0.0739], ["F", "1a", 0.2744, 0.6879, 0.7814], ["F", "1a", 0.3807, 0.239, 0.4725], ["F", "1a", 0.5485, 0.4077, 0.0588], ["F", "1a", 0.5295, 0.6024, 0.5055], ["F", "1a", 0.7087, 0.0223, 0.2817], ["F", "1a", 0.651, 0.1984, 0.7484], ["F", "1a", 1.0733, 0.4689, 0.0595]], "relaxed_in": "r²SCAN", "starting_structure": "a calculated one from the Open Quantum Materials Database"}, "ground_state": {"method": "r²SCAN", "program": "our DFT code", "energy_above_hull_meV_per_atom": 25, "magnetic_order": "none"}, "notes_on_the_results": {"notes": ["The highest energy at which Ba 5p holds most of the states is −8.16 eV, and the next band begins 3.55 eV above that.", "The remaining notes are on the crystal's structure and ground state.", "The crystal's relaxation moved far from the starting structure."]}, "run_times": {"this_property": ["Our DFT code, r²SCAN single point with density of states, 2 runs (15 atoms, 75 k-points, 847-point k-mesh for the density of states): 67 to 69 s each on 16 vCPUs (AMD EPYC).", "Of these, the runs added for the analysis of the shells (methods run: r²SCAN) used 18 vCPU-minutes.", "Of these, the runs added for the analysis of the band edges (methods run: r²SCAN) used 18 vCPU-minutes.", "A calculation may also rest on runs that weren't added for it."]}}